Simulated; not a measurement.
{"formula": "Sc3Ti4", "space_group": "P6_3/m", "property": "magnetic ground state among collinear orders", "method": {"name": "r²SCAN", "program": "dft", "known_error": "On metals with no moment on V to Ni or in an f shell in our tests, it told rightly whether a magnet has a net moment or is an antiferromagnet in 4 of 7, gave moments to 7 of 18 that have no magnetic order, and made weak magnets' moments several times too large. Its competing phases and elements may have used any of our builds. Put on one zero, their energies agreed within 0.13 meV per atom in nine of ten, but about one magnetic run in fifty ended in another state."}, "notes": ["The moments are spins alone, and a site's is that within a sphere whose radius is about 0.4 of its atom's shortest bond.", "A label such as Ti1 counts that element's sites, in the structure's order.", "r²SCAN can give a metal moments that are too large, or that the real one lacks, and can choose the wrong order."], "caution": "Some of these results are doubtful; see the notes after them.", "values": {"magnetic_order": "antiferromagnetic", "kind_of_order_is_decided_in_this_method": true, "net_moment_μB_per_formula_unit": 0.0, "site_moments_μB": {"Sc": [0.11, -0.11, 0.07, -0.07, 0.04, -0.04], "Ti1": [1.18, -1.18], "Ti2": [0.62, -0.62, 0.25, -0.25]}, "list_of_orders": [{"order": "the ground state's order (spins opposed in 2/3 of the Ti2–Ti2 pairs at 2.88 Å, 1/3 at 2.94 Å and all of the Ti1–Ti2 pairs at 3.22 Å)", "energy_meV_per_magnetic_atom": -5.4}, {"order": "spins opposed in all of the Ti2–Ti2 pairs at 2.88 Å, all at 2.94 Å and all of the Ti1–Ti2 pairs at 3.22 Å (0.6 to 1.1 μB on only 3/4 of the Ti)", "energy_meV_per_magnetic_atom": -3.7}, {"order": "parallel spins (0.3 to 1.1 μB on Ti)", "energy_meV_per_magnetic_atom": 0}]}, "structure": {"cell": {"a": 8.235, "c": 4.859}, "sites": [["Sc", "6h", 0.4603, 0.0907, 0.25], ["Ti", "2c", "1/3", "2/3", 0.25], ["Ti", "6h", 0.0458, 0.8232, 0.25]], "relaxed_in": "r²SCAN", "starting_structure": "a calculated one from the Open Quantum Materials Database"}, "ground_state": {"method": "r²SCAN", "program": "dft", "energy_above_hull_meV_per_atom": 84}, "notes_on_the_results": {"notes": ["By their coarse meshes of k-points, the list's energies can be several meV off.", "Spins are opposed in all of the Ti2–Ti2 pairs at 2.90 Å and in none at 2.95 Å.", "This is the lowest state found from six collinear starts. The list's distances and energies, per magnetic atom, are from rougher runs with fewer k-points, on the structure relaxed from parallel spins. With the two compared states relaxed and with the full k-points, this state lies 7.4 meV per magnetic atom below parallel spins. The list leaves out further states, from +4.8 up. The atoms that count as magnetic here are 3/4 of the Ti.", "In its magnetic order, a distortion strains the crystal by up to 0.5% and shifts atoms by up to 0.02 Å, which is averaged out in the structure that is given."]}}